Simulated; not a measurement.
{"formula": "AgSn2(PO4)3", "space_group": "R-3c", "property": "relaxed structure and formation energy", "method": {"name": "r²SCAN", "program": "dft", "known_error": "On oxides and halides in our tests, it missed measured formation enthalpies by 0.07 eV per atom and volumes by 1% on average. Its competing phases and elements may have used any of our builds. Put on one zero, their energies agreed within 0.13 meV per atom in nine of ten, but about one magnetic run in fifty ended in another state."}, "notes": ["A learned potential took the relaxation's first steps, and DFT finished it. No distortion of lower symmetry was looked for, except any that an order of spins or orbitals brings, so the crystal may be unstable against one.", "The values with spin–orbit coupling rest on a further run, with no atom moved. All the others leave it out.", "The hull is built from a list of measured and predicted phases of these elements, in the same method. Most of those were relaxed by a learned potential and then loosely by DFT, which in a few left the potential's cell as it was.", "In our tests the cohesive energies of 22 transition metals missed by 0.4 eV per atom on average, and a compound carries its elements' errors in proportion.", "A label such as O1 counts that element's sites, in the structure's order.", "Through its 6 O, Ag shares faces with 2 Sn, and corners with 6 P. Through its 6 O, Sn shares a face with 1 Ag, and corners with 6 P. Through its 4 O, P shares corners with 2 Ag and 4 Sn.", "The formation energy is relative to fcc Ag, grey Sn, black P (measured enthalpies usually start from red P or else from white P, which lies higher) and O₂ molecules.", "r²SCAN puts Cu's and Ag's filled d levels too high, so such a compound's gap is typically 0.8 to 1.5 eV too narrow, and can close."], "values": {"formation_energy_eV_per_atom": -2.068, "energy_above_hull_meV_per_atom": 0, "cohesive_energy_eV_per_atom": 5.05, "band_gap_eV": 3.06, "gap_is_direct": true, "least_direct_gap_eV": 3.06, "density_g_per_cm3": 4.28, "volume_Å3_per_atom": 13.6, "magnetic_order": "none", "formation_energy_with_spin_orbit_eV_per_atom": -2.064, "band_gap_with_spin_orbit_eV": 2.97, "least_direct_gap_with_spin_orbit_eV": 2.97, "dimensions_of_bonding": 3, "is_polar": false, "nearest_neighbours_Å": {"P–O": 1.53, "Sn–O": 2.01, "Ag–O": 2.54}, "neighbours": {"Ag": "6 O at 2.54 Å", "Sn": "6 O (3 at 2.01 and 3 at 2.04 Å) [SnO₆ octahedron, angles 83 to 94°]", "P": "4 O at 1.53 Å", "O1": "1 P at 1.53 Å, 1 Sn at 2.04 Å (P–O–Sn 144°) and 1 Ag at 2.54 Å", "O2": "1 P at 1.53 Å and 1 Sn at 2.01 Å (P–O–Sn 152°)"}, "shortest_distances_of_other_pairs_Å": {"Ag–Sn": 3.32}, "lowest_mixture_of_other_formulas": [{"formula": "SnP2O7", "space_group": "P-1", "share_of_atoms": 0.741, "formation_energy_eV_per_atom": -2.238, "structure_is_from": "the Materials Project"}, {"formula": "Ag3PO4", "space_group": "C2/c", "share_of_atoms": 0.148, "formation_energy_eV_per_atom": -1.234, "structure_is_by_analogy": true}, {"formula": "SnO2", "space_group": "P4_2/mnm", "share_of_atoms": 0.111, "formation_energy_eV_per_atom": -1.869, "structure_is_from": "the Materials Project"}], "energy_above_that_mixture_meV_per_atom": -20}, "structure": {"cell": {"a": 8.658, "c": 22.618}, "sites": [["Ag", "6b", 0, 0, 0], ["Sn", "12c", 0, 0, 0.147], ["P", "18e", 0.2915, 0, 0.25], ["O", "36f", 0.0232, 0.1899, 0.9114], ["O", "36f", 0.0275, 0.2089, 0.1942]], "relaxed_in": "r²SCAN", "before_relaxation": {"source": "a calculated one from the Materials Cloud three-dimensional crystals database, as copied in the data set Massive Atomic Diversity", "space_group": "R-3c", "cell": {"a": 8.691, "c": 22.514}, "sites": [["Ag", "6b", 0, 0, 0], ["Sn", "12c", 0, 0, 0.1464], ["P", "18e", 0.2919, 0, 0.25], ["O", "36f", 0.0228, 0.1884, 0.913], ["O", "36f", 0.0234, 0.208, 0.1932]]}}, "notes_on_the_results": {"notes": ["The Ag₃PO₄ in the mixture lies 12 meV per atom below a measured form, which is in space group P-43n (COD 1007043).", "Another structure of this formula, one built by analogy with a form of NaSn₂P₃O₁₂, in space group R-3, lies 4 meV per atom below the crystal, which counts as a tie, and its volume is about 3% smaller.", "No moments survive from a start with parallel spins.", "The band gap is direct, at Γ."]}, "run_times": {"relaxation_and_ground_state": ["The learned potential PET-MAD, first guess at the structure, which DFT may not use (36 atoms): 16 s on 4 vCPUs (AMD EPYC).", "r²SCAN single point, 2 runs (36 atoms): 10 s (16 k-points) and 22 s (25 k-points, spin-polarised) on 4 vCPUs (AMD EPYC).", "r²SCAN single point (36 atoms, 108 k-points): 9 s on 16 vCPUs (AMD EPYC).", "r²SCAN relaxation (36 atoms, 25 k-points, 5 steps): 10 s on 16 vCPUs (AMD EPYC).", "r²SCAN single point with band energies (36 atoms, 25 k-points, bands at 35 k-points): 15 s on 16 vCPUs (AMD EPYC).", "r²SCAN single point with band energies (36 atoms, 25 k-points, bands at 3 k-points): 12 s on 4 vCPUs (AMD EPYC).", "r²SCAN+SOC single point with band energies (36 atoms, 16 k-points, bands at 9 k-points): 21 s on 16 vCPUs (AMD EPYC).", "Together these used 19 vCPU-minutes."]}}